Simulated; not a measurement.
{"formula": "Ca3SnO", "space_group": "Pm-3m", "property": "a calculation that gave no result", "of": {"calculation": "band gap's change with temperature"}, "method": {"name": "the non-adiabatic theory of Allen, Heine and Cardona, with r²SCAN's electrons and harmonic phonons from displaced atoms in a supercell", "program": "dft"}, "notes": ["The remaining notes are on the crystal's structure and ground state.", "With spin–orbit coupling a gap in r²SCAN is usually too narrow, so it needn't be nearer the real one than the gap without."], "caution": "The crystal's structure or ground state is in some doubt; see the notes after the results.", "structure": {"cell": {"a": 4.817}, "sites": [["Ca", "3c", 0, 0.5, 0.5], ["Sn", "1a", 0, 0, 0], ["O", "1b", 0.5, 0.5, 0.5]], "relaxed_in": "r²SCAN", "starting_structure": "a measured one from the Crystallography Open Database"}, "ground_state": {"method": "r²SCAN", "program": "dft", "energy_above_hull_meV_per_atom": 0, "magnetic_order": "none"}, "notes_on_the_results": {"notes": ["The long polar waves need the crystal's Born charges, which couldn't be had. In r²SCAN the least direct gap is under 0.3 eV, which is too small for us to rely on the response to a field.", "The remaining notes are on the crystal's structure and ground state.", "In r²SCAN, a gap as narrow as this crystal's is often half the real one, or less."]}, "run_times": {"this_calculation": ["r²SCAN DFPT permittivity and Born charges with their ground state (5 atoms, 500 k-points, 1,960-point k-mesh for the field's response in a reduced basis): 3.4 min on 4 vCPUs (AMD EPYC).", "The learned potential PET-OMAD, relaxation, and quasi-harmonic phonons in supercells (5-atom unit cell): 51 s on 4 vCPUs (AMD EPYC).", "r²SCAN single point, 7 runs (5 atoms, 500 k-points): 3 s each on 4 vCPUs (AMD EPYC), summing to 21 s.", "r²SCAN single point with band energies, 7 runs (5 atoms, 256 k-points, bands at 72 k-points): 4 to 5 s each on 4 vCPUs (AMD EPYC), summing to 33 s.", "The learned potential PET-MAD, relaxation, and quasi-harmonic phonons in supercells (5-atom unit cell): 64 s on 4 vCPUs (AMD EPYC).", "Together these used 25 vCPU-minutes."]}}